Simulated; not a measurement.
{"formula": "Mn2PdAu2", "space_group": "C2/m", "property": "magnetocrystalline anisotropy and orbital moments", "method": {"name": "r²SCAN with spin–orbit coupling, in the projected form, by second variation, summed by tetrahedra", "program": "dft", "known_error": "On 20 ferromagnetic metals in our tests, given their measured structures and orders, it had the measured easy direction for 16 and the anisotropy constant within a factor of two for 10, but another order can reverse its sign. r²SCAN has no unique form for spins that can tilt. On 60 random magnets with small cells, in the DFT code but with smearing, older PAW data and coarser k-meshes, the spin–orbit part in its multicollinear form, which we trust less, differed from the projected form's by a median of 21%, and had the other sign for 6. In the projected form, second variation came within 10% of self-consistent runs for 56 of the 58 of those that had both."}, "notes": ["In the calculated order, spins are opposed in all of the Mn–Mn pairs at 2.91 Å and in none at 3.74 Å. The real crystal's pattern can be another.", "With so heavy an element, second variation can be a third off a self-consistent result.", "The anisotropy is for 0 K, and includes the dipolar energy. We haven't tested the orbital moments against measurements.", "The remaining notes are on the crystal's structure and ground state.", "r²SCAN can give a metal moments that are too large, or that the real one lacks, and can choose the wrong order.", "r²SCAN's large moments on Mn made several metals' volumes over 5% too large in our tests."], "caution": "The crystal's structure or ground state is in some doubt; see the notes after the results.", "values": {"anisotropy_constant_MJ_per_m3": 0.8, "anisotropy_energy_meV_per_magnetic_atom": 0.2, "easy_axis": "[301]", "hard_axis": "[0.35 0 1]", "direction_is_clear_of_the_k_point_error": true, "orbital_moments_μB": {"spins along [301]": {"Mn": 0.008, "Pd": 0.001, "Au": 0.011}, "spins along b": {"Mn": 0.008, "Pd": 0.004, "Au": 0.011}}}, "structure": {"cell": {"a": 8.706, "b": 3.939, "c": 6.174, "beta": 131.26}, "sites": [["Mn", "4i", 0.4054, 0, 0.1982], ["Pd", "2a", 0, 0, 0], ["Au", "4i", 0.2035, 0, 0.6167]], "relaxed_in": "r²SCAN", "starting_structure": "a calculated one from the Alexandria database"}, "ground_state": {"method": "r²SCAN", "program": "dft", "energy_above_hull_meV_per_atom": 26, "magnetic_order": "antiferromagnetic"}, "notes_on_the_results": {"notes": ["Spin–orbit coupling is added to the collinear state by second variation. In r²SCAN the spin moments within atomic spheres are Mn ±4.17, Pd ±0.09 μB.", "The easiest direction is [301]. Spins along b cost 0.199 meV per magnetic atom more, and along [0.35 0 1], the hardest, 0.662. The barrier between the first two is K = 0.80 MJ/m³, to within about 0.03 from the k-points and how they are summed.", "In meV per magnetic atom, the energy along b less that along [301] is made of +0.203 from spin–orbit coupling in second variation with smearing, +0.010 from removing the smearing and −0.015 from the dipolar fields between the atoms (without a sample's shape). Half the change in each element's spin–orbit energy is Mn +0.077, Pd −0.097, Au +0.209. That splits what two elements cause together equally between them, and would add up to the first part if second order were exact.", "Orbital moments are means over a site's atoms, projected on orthogonalised (Löwdin) atomic orbitals, in second variation, and positive where parallel to the atom's spin.", "The dipolar part is summed over the spin density of the run without spin–orbit coupling. It leaves out each atom's field on itself, taking an atom to be all the points that lie nearest to it. With touching spheres as the atoms, it would be −0.014 meV per magnetic atom, in place of −0.015.", "In its projected form, r²SCAN sees the spin density only along the direction that is being tested, so a tilt of the spins away from that direction has no exchange field.", "The finest k-mesh has 7,560 points. The directions' energies are summed on it by tetrahedra, which have no smearing but converge more slowly with the k-mesh. The density, the spin and orbital moments and the elements' shares have a Gaussian smearing of 0.1 eV. The PAW data and the cutoff, of 528 eV, are the defaults of the DFT code.", "The remaining notes are on the crystal's structure and ground state.", "The crystal's relaxation moved far from the starting structure.", "The crystal's relaxation began in space group P-1 with 10 atoms in the primitive cell, and ended within 0.03 Å of the higher symmetry of space group C2/m."]}, "run_times": {"this_property": ["r²SCAN single point (10 atoms, 280 k-points, spin-polarised): 30 s on 8 vCPUs (Intel Xeon).", "NumPy and SciPy, dipolar sum over the spin density: 3 s on 8 vCPUs (Intel Xeon).", "r²SCAN single point with force-theorem magnetic anisotropy, continued from the converged state, 2 runs (10 atoms, 280 k-points, spin-polarised): 11 min (2,240-point k-mesh for the non-self-consistent bands) and 27 min (7,560-point k-mesh for the non-self-consistent bands) on 8 vCPUs (Intel Xeon).", "Together these used 5.1 vCPU-hours."]}}